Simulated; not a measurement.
{"compound": "Gd(C5HMe4)3", "formula": "C27H39Gd", "g_per_mol": 520.9, "ligands_with_charges_guessed_from_their_bond_lengths": {"C5HMe4": "Cc1c(C)c(C)[cH-]c1C, bound by 5 C in the start"}, "crystal": "This packing is hypothetical. The start is the measured structure of Y(C5HMe4)3 (at 123 K, Soller et al., 2016, doi:10.1021/acs.macromol.5b01937; COD 1554157), with its Y replaced by Gd. A real crystal of the compound, if there is one, may pack or join in another way, which would probably make it less volatile. As it's used here, it's in R-3 and is made of molecules, with 2 C27H39Gd in a primitive cell.", "method": "Plane-wave PAW DFT in VASP 6.6.1, at 520 eV, without spin–orbit coupling. rev-vdW-DF2 relaxed the crystal, with its cell and in its starting symmetry unless a mode at Γ proved clearly unstable, and the free molecule. r²SCAN-D4, r²SCAN+rVV10 and, in all but the dearest crystals, PBE0-D4 are single points on those structures. The compound is taken to stay this crystal and to evaporate whole: melting, other crystal forms, the loss of a ligand and decomposition weren't calculated, so a value doesn't show that it can be sublimed. Each molecule is in a cube that keeps it over 9 Å from its images, with a dipole correction. The crystal's k-mesh is 2×2×2 for its energies, in a primitive cell of 10.5×10.5×10.5 Å, and repeats over at least 10.5 Å for its relaxation. PBE0's exact exchange is cut off at 7 Å in both phases. No larger or smaller molecule was tried in the vapour. Every method shares rev-vdW-DF2's harmonic vibrations. The crystal has no thermal expansion or disorder, which overstates the entropy of sublimation and the pressure. The gas is ideal, with one conformer and any mirror image. Above its melting point the real pressure is the liquid's, which is lower. The vibrations come from finite differences, of 0.007 Å in the gas and 0.007 Å in the crystal, in a cell of 134 atoms at one k-point, with Phonopy and no dipole–dipole correction. Imaginary modes count as real, and none as under 8 cm⁻¹. By our own approximation, each group that can turn has a weak further spring, so that its entropy tends to a free rotor's and doesn't grow without limit.", "known_errors": ["In a check against measurements, rev-vdW-DF2 met our marks for enthalpies and temperatures, but missed our mark for changes between like compounds. They're mostly halides, carbonyls, cyclopentadienyls and β-diketonates, with no amide or alkoxide. Some vibrations, single points and gases' shapes were redone after its first scores.", "On 69 measured crystals the enthalpy's mean error was 13% in rev-vdW-DF2, 13% in r²SCAN-D4, 19% in r²SCAN+rVV10 and 11% in PBE0-D4, with biases of +8%, +3%, +17% and +3%. Part of that is the measurements', as two of one compound differ by 13% on average, in the 39 that have several. In rev-vdW-DF2 the change between 92 like pairs was off by 14 kJ/mol (81% of its mean size), with the right sign in 40 of the 53 changes of 10 kJ/mol or more.", "On 29, the kelvins at which a measured pressure is reached were off by 8%, 12%, 8% and 12%, in that order of methods, and the pressures by a mean 1.0, 1.6, 1.0 and 1.7 powers of ten. For the 16 metal-organics, hypothetical packings included, log10 of the calculated pressure over the measured one averaged +1.2, +1.9, +0.1 and +2.4, and 9 M(acac)3's entropies of sublimation were 12 to 20% too high, which r²SCAN+rVV10's high enthalpies offset.", "Hypothetical packings were off by 24% in 25 enthalpies and 15% in 6 temperatures, in rev-vdW-DF2. The worst temperature, ZrBr4's, was off by -44%.", "A second DFT program, our DFT code, repeated 44 early crystals' static energies on the same structures. It differed by a mean 1.5% in r²SCAN+rVV10, but was always lower in rev-vdW-DF2: by 4 to 7% for compounds with carbon, and by up to 18% for halides.", "In small crystals, 680 eV (six tested) or finer grids (five) moved the static energies by 0.6% at most. Another 3 Å on the least vacuum and the mesh's least repeat (eleven) moved them by up to 0.3%, or 2% in SbI3. A larger cell for the vibrations moved six crystals' entropies by up to 1.6%, and their lowest optical modes by up to 7%, but in 39 whose first cell had forces of over 0.04 eV/Å it moved the entropy by up to 6%, and in 17 of those a low mode by 10 to 58%. ", "For a random 30 early molecules of over 35 atoms, a longer search of the gas's shapes, from another seed, gained at most 0.6 kJ/mol (0.3% of the static energy). "], "spin": {"net_unpaired_electrons": "0", "about": "No other spin of the crystal's own molecule was calculated. The 4f shell of Gd is held in the core, and isn't counted."}, "sublimation": [{"change": "Gd(C5HMe4)3, crystal → Gd(C5HMe4)3, gas", "static_energy_kJ_per_mol": {"rev-vdW-DF2": 153.2, "r²SCAN-D4": 133.9, "r²SCAN+rVV10": 159.8, "PBE0-D4": 123.8, "range": "36.0 kJ/mol, 25% of their mean size"}, "enthalpy_at_298_K_kJ_per_mol": {"rev-vdW-DF2": 149.0, "r²SCAN-D4": 129.7, "r²SCAN+rVV10": 155.6, "PBE0-D4": 119.6, "range": "36.0 kJ/mol, 26% of their mean size"}, "entropy_at_298_K_and_1_bar_J_per_mol_K": 237, "zero_point_change_kJ_per_mol": -3.5}], "vapour_pressure_over_the_crystal": {"°C": [25, 200, 250, 300], "log10_Pa": {"r²SCAN-D4": [-5.4, 3.0, 4.3, 5.4], "r²SCAN+rVV10": [-9.9, 0.1, 1.7, 3.0], "PBE0-D4": [4.1, 5.3, 6.3]}, "K_at_which_it_is_133_Pa_(1_Torr)": {"rev-vdW-DF2": 515, "r²SCAN-D4": 447, "r²SCAN+rVV10": 538, "PBE0-D4": 411, "range": "127 K, 27% of their mean size"}}, "parts_of_the_first_static_energy_kJ_per_mol": {"parting_the_rigid_molecules_in_rev-vdW-DF2": 157.5, "their_relaxing_in_the_gas_in_rev-vdW-DF2": -4.2, "the_D4_term_of_r²SCAN-D4": 91.4, "the_D4_term_of_PBE0-D4": 144.3}, "in_rev-vdW-DF2": {"mean_bonds_Å": {"relaxed_crystal": {"Gd–C": 2.737}, "gas": {"Gd–C": 2.736}}, "crystal": {"density_g_per_cm3": 1.532, "short_contacts_between_molecules_Å": {"C···H": 2.69, "H···H": 2.2, "C···C": 3.55}, "lowest_optical_modes_at_Γ_cm-1": "33 43 45 45 47 47 48 58 58 68 68 70", "space_group": "R-3", "hall_symbol": "-R 3", "cell_Å_and_degrees": [15.411, 15.411, 16.471, 90.0, 90.0, 120.0], "fractional_sites": "Gd 0.0000 0.0000 0.2511; C 0.0220 0.8436 0.4085; C 0.6892 0.1748 0.4270; C 0.2343 0.0062 0.3489; C 0.9031 0.3399 0.4887; C 0.9921 0.8239 0.2511; C 0.0495 0.8729 0.3212; C 0.0499 0.8722 0.1808; C 0.1457 0.9496 0.2944; C 0.1462 0.9491 0.2081; H 0.9526 0.7707 0.4137; H 0.0105 0.8984 0.4437; H 0.0822 0.8376 0.4397; H 0.7090 0.2394 0.3867; H 0.6086 0.1221 0.4199; H 0.7292 0.1374 0.4028; H 0.2687 0.9599 0.3636; H 0.2135 0.0259 0.4072; H 0.2933 0.0760 0.3212; H 0.8829 0.3387 0.4243; H 0.9531 0.3079 0.4915; H 0.9491 0.4188 0.5071; H 0.9167 0.7597 0.2516"}, "gas": {"Gd(C5HMe4)3": {"search": "The learned potential OrbMol-v2 relaxed 32 shaken starts, with any groups turned, and no other isomer tried. DFT relaxed the shape that it has in the crystal's start, and the potential's lowest. They ended within 0.3 kJ/mol.", "ligand_atoms_at_bonding_distance": "Gd has 15 C", "dipole_D": 0.03, "symmetry_within_0.3_Å": {"symmetry_number": 3}, "lowest_modes_cm-1": "40 40 55 64 77 81 81 87 87 92 94 94", "structure_Å": "Gd 0.000 0.000 0.000; C -2.520 0.201 -2.675; C 2.628 -0.344 -2.554; C -2.841 -1.944 1.303; C 2.307 -2.489 1.424; C -2.361 2.560 1.190; C 2.787 2.015 1.311; C -1.854 -2.806 -2.041; C 1.318 -3.142 -1.967; C -1.695 -0.065 3.550; C 1.478 -0.401 3.624; C -1.210 3.375 -1.620; C 1.963 3.039 -1.546; C 0.096 0.319 -2.638; C -0.282 -2.432 1.035; C 0.186 2.113 1.602; C -1.142 -0.343 -2.420; C 1.156 -0.586 -2.367; C -1.380 -1.707 1.569; C 0.918 -1.950 1.623; C -0.925 2.415 0.770; C 1.373 2.172 0.824; C -0.846 -1.699 -2.076; C 0.567 -1.848 -2.043; C -0.860 -0.809 2.553; C 0.552 -0.959 2.586; C -0.413 2.732 -0.526; C 1.000 2.582 -0.493; H -2.479 1.249 -3.000; H -3.179 0.155 -1.787; H -3.032 -0.372 -3.468; H 3.220 -0.523 -1.637; H 2.821 0.688 -2.876; H 3.044 -1.015 -3.326; H -2.984 -2.737 0.558; H -3.370 -1.044 0.938; H -3.365 -2.256 2.224; H 3.030 -1.721 1.088; H 2.316 -3.298 0.682; H 2.711 -2.900 2.366; H -2.487 2.330 2.256; H -3.050 1.905 0.625; H -2.717 3.593 1.031; H 3.349 1.228 0.775; H 2.813 1.769 2.380; H 3.359 2.950 1.173; H -1.980 -3.245 -3.049; H -2.846 -2.452 -1.723; H -1.563 -3.631 -1.373; H 2.347 -3.002 -1.601; H 1.396 -3.603 -2.969; H 0.830 -3.884 -1.317; H -1.885 -0.694 4.440; H -2.678 0.212 3.141; H -1.211 0.855 3.913; H 2.515 -0.338 3.262; H 1.490 -1.052 4.519; H 1.181 0.601 3.969; H -1.198 4.475 -1.510; H -2.265 3.064 -1.600; H -0.815 3.156 -2.624; H 2.928 2.514 -1.479; H 2.177 4.118 -1.430; H 1.578 2.903 -2.568; H 0.212 1.349 -2.961; H -0.349 -3.228 0.299; H 0.137 1.879 2.662"}}}, "run_times": ["r²SCAN single point on a molecule, to choose its spin, in VASP (67 atoms): 45 s on 32 vCPUs (AMD EPYC).", "rev-vdW-DF2 relaxation of a crystal and its cell in VASP (134 atoms): 350 s on 16 vCPUs (Intel Xeon).", "rev-vdW-DF2 force constants of a crystal by finite differences in VASP (134 atoms): 4,129 s on 16 vCPUs (Intel Xeon).", "phonons and free energies from the force constants, in Phonopy (134 atoms): 5 s on 4 vCPUs (Intel Xeon).", "single points on a crystal, up to r²SCAN+rVV10, in VASP (134 atoms): 431 s on 16 vCPUs (Intel Xeon).", "single points on a crystal, up to PBE0, in VASP (134 atoms): 3,459 s on 16 vCPUs (Intel Xeon).", "rev-vdW-DF2 single point on a molecule in its crystal's shape, in VASP (67 atoms): 136 s on 32 vCPUs (AMD EPYC).", "a search of a molecule's shapes, with the learned potential OrbMol-v2 (67 atoms): 535 s on 8 vCPUs (AMD EPYC).", "rev-vdW-DF2 relaxation of a molecule in VASP, 2 runs (67 atoms): 720 to 892 s each on 32 vCPUs (AMD EPYC, Intel Xeon).", "rev-vdW-DF2 force constants of a molecule by finite differences in VASP, 3 runs (67 atoms): 1,040 to 1,179 s each on 32 vCPUs (AMD EPYC).", "single points on a molecule, up to r²SCAN+rVV10, in VASP (67 atoms): 226 s on 32 vCPUs (Intel Xeon).", "single points on a molecule, up to PBE0, in VASP (67 atoms): 281 s on 32 vCPUs (Intel Xeon)."]}